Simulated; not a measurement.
{"formula": "YSc2Al6", "space_group": "P6/mmm", "property": "optical response and colour of a metal", "method": {"name": "r²SCAN", "program": "dft", "known_error": "In our tests on 21 metals, its reflectance near 633 nm missed the measured one by 4 percentage points in the median, but by 19 to 28 in copper, TiN and AuAl₂, and in an earlier test by 38 in VN."}, "notes": ["The spectrum is that of independent particles, without local fields or spin–orbit coupling. The free electrons' damping isn't calculated, but taken as 0.1 eV. The transitions between bands are smeared by 0.1 eV, and their lifetimes, which would smooth peaks and dips, are left out.", "A reflectance is a flat surface's at normal incidence, and the colour is that of its mirror reflection in daylight. They and ε are means over polarisations. The film is free-standing and has that mean ε, and the sunlight is AM1.5G. The sphere is far smaller than the wavelength, and a value for a range is a mean over photon energy. The dip is the lowest clear local minimum from 390 to 750 nm, and its place is only rough.", "The lowest plasmon is taken as the first energy at which ε₁ rises through zero with an ε₂ under 2, or under 5 if that zero is sharp. The strongest peak of energy loss can lie far higher. Over 8 eV ε₁ often grazes zero, so the plasmon can be many eV wide, and another zero could have counted. Its energy hasn't been tested against measurement."], "structure": {"cell": {"a": 7.786, "c": 3.279}, "sites": [["Y", "1a", 0, 0, 0], ["Sc", "2c", "1/3", "2/3", 0], ["Al", "6k", 0.3366, 0, 0.5]], "relaxed_in": "r²SCAN", "starting_structure": "a calculated one from the Alexandria database"}, "values": {"unscreened_plasma_energy_of_free_electrons_eV": 4.58, "least_unscreened_plasma_energy_over_polarisations_eV": 3.73, "polarisation_of_plasmon_and_onset": "along c", "lowest_plasmon_eV": 15.04, "interband_onset_eV": null, "reflectance_percent": {"450 nm": 53, "550 nm": 49, "633 nm": 53, "650 nm": 53}, "permittivity_at_633_nm": {"ε1": 2.4, "ε2": 21}, "dip_in_reflectance": {"wavelength_nm": 530, "reflectance_percent": 48}, "interband_ε2": {"0.5 eV": 22, "0.75 eV": 26, "1 eV": 27, "1.25 eV": 26, "1.5 eV": 25, "2 eV": 20, "3 eV": 20, "5 eV": 7.5}, "colour_CIELAB": {"L*": 76, "a*": 4, "b*": -3, "C*": 5}, "sunlight_absorbed_by_an_opaque_piece_percent": 44, "daylight_through_a_10_nm_film_percent": 24, "width_of_hyperbolic_range_eV": 0.0, "absorption_of_a_small_sphere_in_water_um2_per_um3": {"400 to 700 nm": 12, "700 to 1350 nm": 5.1}, "mean_interband_ε2_from_800_to_2500_nm": 26}, "ground_state": {"method": "r²SCAN", "program": "dft", "energy_above_hull_meV_per_atom": 57, "magnetic_order": "none"}, "notes_on_the_results": {"notes": ["The free electrons' plasma energy is 4.58 eV (3.7 across c and 5.9 along c). The plasmon is given for light polarised along c, where the crystal conducts best. That polarisation's ε₁ first rises through zero at 2.06 eV, but with an ε₂ of 14 that is too damped to count as a plasmon. The lowest zero that is sharp, or has little loss, is the plasmon at 15.04 eV.", "Up to 8 eV, the mean ε₂ of the transitions between bands has local peaks of 27 at 0.9 eV and 22 at 2.8 eV. For light polarised along c, the ε₂ of the transitions between bands is already over 1 at 0.3 eV, the lowest energy that is looked at, so no onset is given. A clear window, in which it stays under 1 just above the plasmon, is looked for only where the plasmon lies under 5 eV.", "At 633 nm, by axis, ε is 4.3 + 23i across c and −1.3 + 15i along c. Depending on the polarisation, it reflects 54% across c and 51% along c, a contrast of 3 points.", "The absorption of a small sphere of it in water has no strong, clear peak between 0.5 and 5 eV, but rises to 62 μm² per μm³ by 5 eV. The sphere's plasmon needs ε₁ near −3.5 and a small ε₂.", "From 0.68 eV to 2.05 eV, ε₁ is negative for one polarisation and positive for another, and that is the widest of several such stretches. But to count as hyperbolic it has to be larger in size than ε₂ in both, and no such range is 0.05 eV wide. Within that stretch it comes nearest at 1.46 eV, where ε is 8.0 + 27i across c and −7.9 + 25i along c."]}, "run_times": {"this_property": ["r²SCAN single point with independent-particle optics (9 atoms, 468 k-points, 94 bands, k·p interpolation between the k-points): 40 s on 4 vCPUs (AMD EPYC)."]}}